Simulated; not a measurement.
{"formula": "V3Ir", "space_group": "Pm-3n", "property": "relaxed structure and ground state", "method": {"name": "BLYP", "program": "dft", "in_general": "The crystal is relaxed with density functional theory in a plane-wave PAW code, using BLYP, a GGA functional, with spin. DFT starts from a learned potential's guess (PET-MAD or PET-OMat) where that lies near the starting structure, and from the starting structure too where the guess goes far. A few collinear magnetic orders are tried wherever a moment survives, and the relaxation keeps the starting symmetry unless such an order lowers it. All this is at 0 K, for perfectly ordered crystals, without zero-point energy, spin–orbit coupling, a Hubbard U or long-range dispersion forces."}, "values": {"volume_Å3_per_atom": 14.16, "density_g_per_cm3": 10.12, "formation_energy_eV_per_atom": -0.512, "band_gap_eV": 0.0, "magnetic_order": "none"}, "structure": {"cell": {"a": 4.838}, "sites": [["V", "6c", 0.25, 0, 0.5], ["Ir", "2a", 0, 0, 0]], "relaxed_in": "BLYP", "starting_structure": "a measured one from the Crystallography Open Database", "before_relaxation": {"space_group": "Pm-3n", "cell": {"a": 4.786}, "sites": [["V", "6c", 0.25, 0, 0.5], ["Ir", "2a", 0, 0, 0]]}}, "measured": ["Measured at an unlisted temperature: a = 4.786 Å (Giessen et al., Journal of the Less-Common Metals 13, 62, 1967; COD 1523683). The relaxed volume is 3.3% larger."], "notes_on_the_results": {"notes": ["Relaxed V₃Ir: space group Pm-3n, 8 atoms in the primitive cell, 14.16 Å³ per atom, 10.12 g/cm³", "Neighbours: V has 10 V (2 at 2.42 and 8 at 2.96 Å) and 4 Ir at 2.70 Å. Ir has 12 V at 2.70 Å [icosahedron].", "Formation energy: −0.512 eV per atom, from bcc V (space group Im-3m) and fcc Ir (space group Fm-3m).", "Magnetism: no moments. No lower state came from starting with parallel or opposed spins.", "Band gap (BLYP): none, so it is a metal. The density of states at the Fermi level, averaged over about 0.1 eV, is 0.60 per eV per atom."]}, "run_times": {"this_calculation": ["BLYP single point, 10 runs: from 1 s (8 atoms, 250 k-points, light settings) to 34 s (16 atoms, 250 k-points, spin-polarised, light settings) on 4 vCPUs, summing to 2.0 min.", "BLYP single point (16 atoms, 250 k-points, spin-polarised, light settings): 12 s on 16 vCPUs (AMD EPYC).", "BLYP relaxation (8 atoms, 500 k-points, 5 steps): 11 s on 4 vCPUs (AMD EPYC).", "BLYP single point with band energies, 2 runs (8 atoms, 500 k-points, bands at 85 k-points): 7 to 15 s each on 4 vCPUs.", "Together these used 13 vCPU-minutes."]}}